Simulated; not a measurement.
{"formula": "Na2GePoO6", "space_group": "P-31c", "property": "refractive index and optical absorption", "method": {"name": "r²SCAN by independent particles, moved to HSE06's gap, without excitons, local fields, phonons or spin–orbit coupling", "program": "dft", "known_error": "In our tests on 54 crystals with direct gaps over 1.2 eV, it missed the refractive index measured below the gap by 3% on average, while Abbe numbers were about a quarter too high, and absorption near the edge was often only half the measured."}, "notes": ["If p, d or f levels of Po form a band edge, spin–orbit coupling mixes them, which can brighten a weak or forbidden transition, though not one that parity forbids, and can shrink the spread between polarisations.", "The onsets share the error of HSE06's gap. In our tests on 31 oxides and halides of Zn, Cd, Ga, In, Ge, Sn or Sb, HSE06's gap was nearly always narrower than the measured one, by 0.55 eV on average.", "The remaining notes are on the crystal's structure and ground state.", "Nearly all the compounds of Po from which the hull is built are copies of like elements' compounds, so a missing competing phase is likelier than usual."], "caution": "The crystal's structure or ground state is in some doubt; see the notes after the results.", "values": {"refractive_index_at_long_wavelengths": 1.94, "electronic_permittivity": 3.76, "refractive_index_at_589_nm": 2.02, "refractive_index_at_589_nm_by_polarisation": {"across c": 2.09, "along c": 1.88}, "birefringence_at_long_wavelengths": 0.167, "birefringence_at_589_nm": 0.211, "abbe_number": 13, "onset_of_direct_absorption_at_1_per_μm_eV": 3.18, "onset_above_band_gap_eV": 0.26, "onset_of_direct_absorption_at_10_per_μm_eV": 3.54, "direct_absorption_at_589_nm_per_μm": 0, "efficiency_of_an_ideal_solar_cell_0.5_μm_thick_by_direct_absorption_percent": 3.2}, "structure": {"cell": {"a": 5.26, "c": 10.617}, "sites": [["Na", "4f", "1/3", "2/3", 0.5391], ["Ge", "2c", "1/3", "2/3", 0.25], ["Po", "2a", 0, 0, 0.25], ["O", "12i", 0.0603, 0.355, 0.1449]], "relaxed_in": "r²SCAN", "starting_structure": "a guess, made by putting other elements into another crystal's structure, with its cell estimated from like compounds, by learned potentials and a fit to DFT's volumes"}, "ground_state": {"method": "r²SCAN", "program": "dft", "energy_above_hull_meV_per_atom": 21, "magnetic_order": "none"}, "notes_on_the_results": {"notes": ["Every transition is moved up by 0.98 eV, which makes the least direct gap 2.96 eV, as in HSE06. The band gap in HSE06 is 2.92 eV, and without phonons nothing is absorbed between the two.", "The transition across r²SCAN's least direct gap, at Γ, is weak: its Kane energy 2|p|²/m is 0.07 eV, as a mean over polarisations (0.10 across c and 0.00 along c). That is summed over the 4 transitions within about 0.03 eV of the lowest. The first transition at that point whose mean Kane energy is 1 eV or more lies 0.46 eV higher.", "Some polarisation reaches 1 per μm at 3.14 eV, and at 3.30 eV all of them do, a spread of 0.16 eV. By axis, it is first reached at 3.14 eV across c and 3.30 eV along c.", "Up to 10 eV, the mean ε₂, smoothed by 0.1 eV, has 6 peaks, of which the lowest in energy and the most prominent are 3.9 at 4.4 eV, 1.5 at 6.7 eV, 4.6 at 7.9 eV and 5.1 at 8.7 eV.", "Sunlight (AM1.5G) offers 2.3 mA/cm² above the band gap of 2.92 eV, of which a film 500 nm thick on a mirror, with no reflection at its front, absorbs 1.4. With only the radiative loss of a perfect absorber with that gap, a film's efficiency would be 3.2%.", "The remaining notes are on the crystal's structure and ground state.", "Spin–orbit coupling narrows the gap in r²SCAN little, if at all. In our tests on such compounds of Pb, Bi or Po, that gap was typically 20 to 30% narrower than HSE06's, which may itself be too wide."]}, "run_times": {"this_property": ["HSE06 single point with band energies (20 atoms, 48 k-points, bands at 3 k-points): 57 s on 16 vCPUs (Intel Xeon).", "r²SCAN single point with independent-particle optics, 2 runs (20 atoms, 75 k-points): 29 s (1 k-point for the optics, 29 empty bands) and 9.1 min (57 empty bands, k·p interpolation between the k-points) on 4 vCPUs (Intel Xeon).", "Together these used 53 vCPU-minutes."]}}